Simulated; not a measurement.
{"formula": "BiOI", "space_group": "P4/nmm", "property": "the electronic and static permittivities, Born charges and optical vibrations at Γ", "method": {"name": "the dielectric response, starting from the crystal as relaxed in r²SCANh", "program": "our DFT code", "run_in": "r²SCANh", "by_quantity": ["birefringence: r²SCANh, of the electrons alone, at long wavelengths; in size", "refractive index: r²SCANh, of the electrons alone, at long wavelengths"], "in_general": "Perturbation theory gives the electronic permittivity and, except in most magnets, the Born charges. Where it can't take the ground state's functional, another stands in. Harmonic vibrations give the ions' part. Against measurements, r²SCAN's electronic permittivity was typically 5% off (HSE06's 2%), at worst 31% high or 66% low, and the top frequency 3%. Across 120 crystals, r²SCAN's static permittivity was typically 4% off below 20, and 21% above. Our DFT code gives the electrons' response and force constants. A repeat uses VASP. Our own scripts take slopes where runs give only forces or Berry phases, impose symmetry and sum rules, find the modes, and apply Gonze and Lee's formulas.", "caveats": ["Our DFT code calculated the response to a field and the vibrations at Γ by perturbation theory in r²SCANh, for the relaxed crystal. The force constants come from a coarser k-mesh than usual, and are corrected by the change that r²SCAN shows between the two. The field's k-mesh was a little too coarse. So the response is corrected by two thirds of the change that r²SCAN shows from that mesh to a converged one, since HSE06's electronic permittivity changed by about that share in our tests.", "Those differ slightly, which adds to the error of any difference between the runs, and can by itself fail a check."]}, "structure": {"origin_choice": 2, "cell": {"a": 3.993, "c": 9.604}, "sites": [["Bi", "2c", 0.25, 0.25, 0.1262], ["O", "2a", 0.75, 0.25, 0], ["I", "2c", 0.25, 0.25, 0.68]], "relaxed_in": "r²SCANh", "starting_structure": "a measured one from the Crystallography Open Database"}, "values": {"electronic_permittivity": 6.27, "static_permittivity": 83.2, "refractive_index": 2.504, "birefringence": 0.478, "lowest_optical_vibration_at_Γ_in_cm⁻¹": 36, "highest_vibration_at_Γ_without_the_longitudinal_shift_in_cm⁻¹": 461, "highest_vibration_at_Γ_with_the_longitudinal_shift_in_cm⁻¹": 507}, "notes_on_the_results": {"notes": ["Our DFT code calculated the response to a field and the vibrations at Γ by perturbation theory in r²SCANh, for the relaxed crystal. The force constants come from a coarser k-mesh than usual, and are corrected by the change that r²SCAN shows between the two. The field's k-mesh was a little too coarse. So the response is corrected by two thirds of the change that r²SCAN shows from that mesh to a converged one, since HSE06's electronic permittivity changed by about that share in our tests. Uncorrected, its mean is 6.10.", "Electronic permittivity ε∞, with the ions held: 7.04 in the plane of a and b and 4.73 along c, with a mean of 6.27. Well below the gap and above the vibrations, the mean gives a refractive index of 2.504, and the birefringence is 0.478, with the lower index for a field along c.", "Born charges in e, as means over directions: Bi +5.01 (principal values +3.05, +6.00 and +6.00), O −3.31 (principal values −3.90, −3.90 and −2.14), I −1.70 (principal values −2.10, −2.10 and −0.91).", "Static permittivity, with the ions free and the cell held: 121 in the plane of a and b and 6.92 along c, with a mean of 83.2. Of the 77.0 that the ions add to the mean, 69.0 comes from the vibration at 36 cm⁻¹ (kinetic energy 61% I and 39% Bi) and 7.26 from that at 236 cm⁻¹ (95% O). The polar vibrations' mean frequency, weighted by what each adds and taken over inverse squares, is 38 cm⁻¹.", "Optical vibrations at Γ, without the longitudinal shift, in cm⁻¹: 36* (×2), 47 (×2), 63 (×2), 85, 98*, 157, 236* (×2), 367, 400 (×2), 461*. Those marked * are infrared-active. The lowest one's kinetic energy is 61% I and 39% Bi, and the highest one's 94% O. With the field that a long polar wave brings, the highest frequency in any direction is 507 cm⁻¹."]}, "run_times": {"this_calculation": ["Our DFT code, r²SCANh DFPT Γ-point phonons with their ground state (6 atoms, 72 k-points): 3.1 min on 16 vCPUs (AMD EPYC).", "Our DFT code, r²SCAN DFPT Γ-point phonons with their ground state, 2 runs (6 atoms): 27 s (72 k-points) and 33 s (100 k-points) on 4 vCPUs (AMD EPYC).", "Our DFT code, r²SCANh single point (6 atoms, 32 k-points): 6 s on 16 vCPUs (AMD EPYC).", "Our DFT code, r²SCANh DFPT permittivity and Born charges with their ground state (6 atoms, 32 k-points): 84 s on 16 vCPUs (Intel Xeon).", "Our DFT code, r²SCAN DFPT permittivity and Born charges with their ground state (6 atoms, 32 k-points): 23 s on 4 vCPUs (AMD EPYC).", "Our DFT code, r²SCAN DFPT permittivity and Born charges with their ground state (6 atoms, 100 k-points, further k-points of its own for the field's response): 30 s on 4 vCPUs (AMD EPYC).", "Together these used 82 vCPU-minutes."]}}